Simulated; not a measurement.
{"material": "amorphous SiO₂/largely crystalline HfO₂ with an oxide layer of 75% Ba and 25% W", "family": "dipole layers between amorphous silica and largely crystalline hafnia", "design": {"dopant": "W", "codopant": "Ba", "share": 75}, "added_cations_1e14_per_cm2": {"Ba": 5.44, "W": 1.81}, "method": "Learned potentials made this structure. NEP89 quenched the two films, and PET-MAD relaxed them, and then, with every mass set to 25 u, melted the middle of the stack at 5000 K, held it at 3200 K for 4.5 ps, cooled it to 1400 K in 9 ps and then to 100 K, and relaxed it. r²SCAN at 500 eV (PAW, Γ point, dipole correction) then relaxed it for up to 12 steps, towards 0.12 eV/Å. Atoms tagged 0 stayed where the potentials put them, and those tagged 2 moved as one body. The undoped stacks' and crystalline oxides' values were calculated beforehand in the DFT code, with the same PAW files. A threshold shift is the vacuum step of a blank, which is the same stack with a layer of HfO₂, less this stack's.", "check_against_measurements": "This method missed its check: for six elements, differences between mean shifts were 0.32 V off, where 0.25 was allowed and predicting no change gives 0.44. That supports a large change's direction, and not its size. The other quantities are unchecked. No measured shift was compared for Ba. No measured shift was compared for W.", "limits": "There is no silicon channel, gate metal or fixed charge, and the layer was put at the interface by hand. The potentials have no explicit long-range electrostatics. PET-MAD's energies favour large dipoles more than r²SCAN's do, so it probably exaggerates differences between layers. The slab's free faces can set its gap. The melt's height is fixed by an assumed volume for each oxide, which the added thickness mostly repeats.", "note": "This is one small glass. Its step scatters from glass to glass by 0.6 to 1.2 V, depending on the layer, so only the mean of many is a prediction. A state's shares are as the DFT code divides it among the atoms, and another division would give other shares.", "zero_of_the_shifts": "The blank only adds HfO₂ to HfO₂, which should shift nothing, yet its vacuum step lies 0.26 ± 0.05 V from that of the stack with no layer, for an unknown cause. So the zero of these shifts is unsure by about that much, and those from the blank were mostly more negative than the measured ones.", "threshold_shift_of_all_cells_V": {"mean": -1.109, "standard_error": 0.077, "cells": 126, "mean_from_the_stack_with_no_layer": -0.844}, "r2SCAN": {"vacuum_step_hafnia_less_silica_eV": -0.216, "slab_gap_eV": 3.061, "highest_filled_state_shares": {"O": 0.96, "Si": 0.0, "Hf": 0.04, "Ba": 0.0, "W": 0.0}, "lowest_empty_state_shares": {"O": 0.43, "Si": 0.01, "Hf": 0.0, "Ba": 0.03, "W": 0.53}, "threshold_shift_V": -0.668, "largest_force_left_eV_per_angstrom": 0.109, "dopants": {"Ba": {"effective_coordination_number": 5.05, "oxygen_bond_angstrom": 2.666, "share_of_its_oxygens_on_Si": 0.3, "share_of_its_oxygens_on_Hf": 0.52}, "W": {"effective_coordination_number": 4.07, "oxygen_bond_angstrom": 1.802, "share_of_its_oxygens_on_Si": 0.11, "share_of_its_oxygens_on_Hf": 0.33}}, "Si_O_Si_bridges": 44, "oxygens_on_one_Si": 8, "O_O_bonds": 0}, "structure_from_the_learned_potentials": {"cell_angstrom": [10.5, 10.5, 30.0], "elements": "O Si O O O O Si O O O Si O O Si O O Si Si Si O O Si O O O Si Si O Si O O O Si O O Si Si O O Si O Si O Si O O O O Si Si O O Si O O Si O O Si O O O O O O O Si O O O Si O O O Hf O O O O O Hf O O Hf O O Hf O O O Hf O O O Hf O O O Hf O Hf O O O O O O O O O O O Hf O O Hf Hf Hf O O Hf O O Hf Hf Hf Hf Hf Hf Hf O O O Hf Hf Hf O O O O O O Hf O Ba O O O W Ba Ba Ba O Ba Ba O O O O O O O W O", "tags": "01001000101100110111010010110011010010011000100000010010000101110110111111221222111211221221211221211122211212222211212222212122211111112111121211111111111111111111", "positions_angstrom": [[7.891, 5.193, 6.397], [9.397, 1.73, 10.426], [6.822, 0.282, 8.127], [1.609, 0.13, 8.077], [1.781, 1.758, 10.342], [0.536, 1.276, 5.956], [8.693, 3.921, 7.061], [8.406, 7.182, 8.098], [9.984, 10.079, 17.941], [0.491, 7.145, 7.991], [8.89, 4.634, 10.174], [7.853, 1.731, 9.941], [2.058, 3.404, 5.447], [9.74, 7.282, 9.037], [9.698, 6.054, 10.169], [6.834, 9.046, 10.241], [4.563, 2.6, 8.336], [3.497, 9.242, 10.524], [3.33, 5.13, 11.826], [7.399, 4.846, 10.773], [5.439, 8.671, 7.83], [0.28, 9.458, 11.218], [3.94, 5.146, 5.308], [1.858, 6.798, 5.718], [2.977, 5.508, 10.262], [4.308, 0.776, 6.007], [6.083, 5.752, 10.994], [1.965, 9.692, 10.954], [6.03, 9.64, 8.981], [7.02, 7.79, 5.924], [7.944, 0.458, 16.5], [3.683, 1.147, 12.0], [7.302, 1.797, 8.393], [3.245, 7.956, 9.618], [4.41, 7.724, 5.562], [0.564, 7.515, 6.394], [6.192, 8.67, 11.703], [9.622, 7.086, 5.766], [4.414, 2.258, 5.258], [3.109, 2.325, 11.018], [10.08, 8.632, 9.935], [1.221, 1.483, 8.88], [6.127, 2.892, 8.433], [3.434, 6.524, 6.044], [4.969, 4.993, 11.913], [3.928, 3.719, 7.381], [5.436, 10.142, 5.65], [4.317, 1.161, 7.599], [8.194, 6.815, 6.518], [3.628, 3.622, 5.792], [8.135, 2.38, 7.109], [2.681, 5.911, 13.04], [0.884, 2.815, 6.376], [3.536, 6.479, 7.654], [10.124, 1.504, 9.009], [1.424, 10.497, 6.456], [8.848, 4.271, 8.622], [2.868, 0.084, 5.719], [5.616, 8.594, 6.213], [9.601, 3.329, 10.976], [0.703, 9.109, 6.137], [6.483, 7.062, 11.865], [2.74, 3.57, 11.977], [4.592, 10.18, 9.711], [10.112, 3.799, 6.288], [4.104, 2.727, 9.862], [3.782, 6.503, 9.234], [1.507, 2.741, 7.892], [5.364, 6.218, 9.604], [6.732, 9.362, 13.009], [9.082, 0.92, 17.6], [4.504, 8.775, 11.766], [5.245, 9.188, 16.771], [6.538, 0.896, 21.166], [10.057, 0.651, 23.212], [8.31, 10.035, 22.925], [7.096, 3.408, 20.191], [6.558, 9.713, 24.737], [8.308, 7.311, 22.733], [8.305, 2.062, 22.726], [6.321, 10.378, 17.9], [5.125, 9.944, 19.602], [7.525, 4.28, 15.727], [4.806, 8.566, 24.314], [6.92, 6.836, 16.126], [2.084, 3.703, 16.654], [1.306, 8.567, 24.318], [1.306, 4.789, 22.928], [1.347, 4.241, 19.635], [4.806, 10.036, 22.923], [8.306, 3.313, 24.312], [5.157, 1.56, 18.227], [8.307, 4.786, 22.926], [5.557, 5.302, 18.441], [4.816, 1.554, 20.321], [3.058, 2.02, 24.682], [3.061, 7.272, 24.69], [10.351, 8.203, 19.773], [6.557, 5.9, 23.217], [4.07, 3.371, 20.228], [0.986, 2.592, 20.688], [10.058, 5.873, 21.123], [4.804, 4.788, 22.927], [6.553, 7.272, 24.685], [6.556, 2.021, 24.68], [8.552, 5.931, 18.666], [2.056, 9.428, 17.942], [4.803, 7.313, 22.73], [3.274, 0.472, 21.099], [4.804, 2.062, 22.726], [10.053, 2.019, 24.685], [1.306, 10.037, 22.925], [3.056, 0.651, 23.211], [1.303, 7.315, 22.736], [10.141, 0.857, 21.033], [9.091, 7.835, 18.26], [8.308, 8.565, 24.316], [8.256, 1.837, 20.63], [3.055, 9.713, 24.738], [1.303, 2.064, 22.728], [4.805, 3.313, 24.312], [10.058, 9.712, 24.741], [10.054, 7.27, 24.694], [1.026, 9.874, 19.494], [10.056, 5.903, 23.22], [0.588, 4.152, 17.706], [1.305, 3.315, 24.314], [6.558, 0.65, 23.21], [3.055, 5.903, 23.219], [8.293, 5.026, 20.407], [9.62, 3.359, 20.515], [8.023, 0.921, 18.88], [4.713, 7.352, 19.61], [5.542, 7.254, 17.709], [1.224, 6.526, 20.222], [4.829, 5.221, 20.277], [6.556, 4.461, 24.74], [3.04, 5.919, 21.071], [4.152, 6.618, 16.461], [7.254, 8.547, 18.41], [2.281, 8.474, 20.445], [10.056, 4.46, 24.742], [4.172, 8.782, 20.862], [3.054, 4.461, 24.742], [0.64, 4.344, 13.746], [4.026, 1.906, 14.763], [1.504, 1.397, 19.252], [9.455, 7.557, 16.323], [8.428, 5.796, 15.663], [4.889, 7.768, 14.35], [8.861, 9.37, 14.349], [2.788, 1.103, 17.103], [8.739, 6.058, 13.961], [1.765, 7.578, 16.299], [4.988, 3.947, 16.48], [1.398, 1.596, 13.895], [6.572, 5.836, 21.127], [0.071, 8.818, 12.635], [9.923, 2.311, 17.485], [9.958, 0.49, 11.325], [3.0, 9.811, 14.449], [0.902, 6.253, 18.248], [3.009, 0.925, 13.734], [10.114, 5.007, 16.082]]}, "structure_after_r2SCAN": {"cell_angstrom": [10.5, 10.5, 30.0], "elements": "O Si O O O O Si O O O Si O O Si O O Si Si Si O O Si O O O Si Si O Si O O O Si O O Si Si O O Si O Si O Si O O O O Si Si O O Si O O Si O O Si O O O O O O O Si O O O Si O O O Hf O O O O O Hf O O Hf O O Hf O O O Hf O O O Hf O O O Hf O Hf O O O O O O O O O O O Hf O O Hf Hf Hf O O Hf O O Hf Hf Hf Hf Hf Hf Hf O O O Hf Hf Hf O O O O O O Hf O Ba O O O W Ba Ba Ba O Ba Ba O O O O O O O W O", "tags": "01001000101100110111010010110011010010011000100000010010000101110110111111221222111211221221211221211122211212222211212222212122211111112111121211111111111111111111", "positions_angstrom": [[7.891, 5.193, 6.397], [9.401, 1.732, 10.418], [6.822, 0.282, 8.127], [1.609, 0.13, 8.077], [1.792, 1.74, 10.34], [0.536, 1.276, 5.956], [8.693, 3.921, 7.061], [8.406, 7.182, 8.098], [9.931, 9.837, 17.998], [0.491, 7.145, 7.991], [8.904, 4.632, 10.176], [7.856, 1.728, 9.933], [2.058, 3.404, 5.447], [9.74, 7.282, 9.037], [9.698, 6.058, 10.156], [6.824, 9.052, 10.244], [4.563, 2.6, 8.336], [3.482, 9.219, 10.504], [3.344, 5.069, 11.841], [7.403, 4.831, 10.749], [5.439, 8.671, 7.83], [0.266, 9.452, 11.206], [3.94, 5.146, 5.308], [1.858, 6.798, 5.718], [2.971, 5.488, 10.289], [4.308, 0.776, 6.007], [6.09, 5.733, 10.972], [1.955, 9.677, 10.942], [6.03, 9.64, 8.981], [7.02, 7.79, 5.924], [7.972, 0.176, 16.424], [3.749, 1.064, 11.945], [7.302, 1.797, 8.393], [3.212, 7.934, 9.599], [4.41, 7.724, 5.562], [0.564, 7.515, 6.394], [6.169, 8.651, 11.7], [9.622, 7.086, 5.766], [4.414, 2.258, 5.258], [3.137, 2.259, 11.025], [10.064, 8.645, 9.908], [1.221, 1.483, 8.88], [6.127, 2.892, 8.433], [3.434, 6.524, 6.044], [4.988, 4.964, 11.892], [3.928, 3.719, 7.381], [5.436, 10.142, 5.65], [4.317, 1.161, 7.599], [8.194, 6.815, 6.518], [3.628, 3.622, 5.792], [8.135, 2.38, 7.109], [2.751, 5.811, 13.107], [0.884, 2.815, 6.376], [3.536, 6.479, 7.654], [10.125, 1.512, 8.994], [1.424, 10.497, 6.456], [8.848, 4.271, 8.622], [2.868, 0.084, 5.719], [5.616, 8.594, 6.213], [9.605, 3.321, 10.954], [0.703, 9.109, 6.137], [6.497, 7.045, 11.832], [2.794, 3.501, 11.994], [4.576, 10.158, 9.687], [10.112, 3.799, 6.288], [4.103, 2.708, 9.857], [3.763, 6.479, 9.243], [1.507, 2.741, 7.892], [5.349, 6.199, 9.59], [6.674, 9.33, 13.02], [9.076, 0.678, 17.54], [4.487, 8.722, 11.728], [5.228, 8.955, 16.709], [6.519, 0.638, 21.095], [10.036, 0.397, 23.146], [8.288, 9.781, 22.859], [7.052, 3.179, 20.186], [6.536, 9.459, 24.671], [8.287, 7.057, 22.667], [8.283, 1.808, 22.66], [6.3, 10.136, 17.833], [5.121, 9.703, 19.545], [7.534, 4.086, 15.742], [4.785, 8.312, 24.248], [6.924, 6.656, 16.058], [2.03, 3.51, 16.543], [1.284, 8.313, 24.252], [1.284, 4.535, 22.862], [1.38, 4.003, 19.604], [4.785, 9.782, 22.857], [8.284, 3.059, 24.246], [5.115, 1.309, 18.155], [8.286, 4.532, 22.86], [5.632, 5.085, 18.414], [4.797, 1.308, 20.26], [3.036, 1.766, 24.616], [3.04, 7.018, 24.624], [10.368, 7.973, 19.786], [6.535, 5.646, 23.151], [4.088, 3.139, 20.114], [0.952, 2.362, 20.637], [10.038, 5.606, 21.061], [4.783, 4.534, 22.86], [6.532, 7.018, 24.619], [6.534, 1.767, 24.614], [8.544, 5.749, 18.621], [2.004, 9.221, 17.926], [4.781, 7.059, 22.664], [3.24, 0.216, 21.024], [4.783, 1.808, 22.66], [10.032, 1.765, 24.619], [1.284, 9.783, 22.859], [3.035, 0.397, 23.145], [1.282, 7.061, 22.67], [10.118, 0.614, 20.962], [9.097, 7.672, 18.265], [8.286, 8.311, 24.25], [8.221, 1.606, 20.565], [3.034, 9.459, 24.672], [1.282, 1.81, 22.662], [4.784, 3.059, 24.246], [10.037, 9.458, 24.675], [10.032, 7.016, 24.628], [1.039, 9.656, 19.535], [10.034, 5.649, 23.154], [0.589, 3.923, 17.709], [1.283, 3.061, 24.248], [6.537, 0.396, 23.144], [3.034, 5.649, 23.152], [8.276, 4.799, 20.334], [9.599, 3.112, 20.312], [7.971, 0.784, 18.77], [4.686, 7.097, 19.55], [5.544, 7.012, 17.672], [1.22, 6.294, 20.208], [4.831, 4.987, 20.234], [6.534, 4.207, 24.674], [3.037, 5.67, 21.023], [4.152, 6.354, 16.443], [7.236, 8.33, 18.374], [2.301, 8.229, 20.407], [10.034, 4.206, 24.676], [4.188, 8.534, 20.81], [3.033, 4.207, 24.676], [0.885, 4.037, 14.038], [4.23, 1.571, 14.765], [1.506, 1.192, 19.209], [9.457, 7.337, 16.335], [8.438, 5.604, 15.666], [4.904, 7.474, 14.311], [8.794, 9.106, 14.363], [2.716, 0.871, 17.039], [8.768, 5.858, 13.97], [1.783, 7.353, 16.299], [5.071, 3.615, 16.56], [1.596, 1.394, 13.977], [6.568, 5.616, 21.071], [0.047, 8.792, 12.607], [9.967, 2.032, 17.368], [9.972, 0.491, 11.301], [3.096, 9.539, 14.342], [0.925, 6.023, 18.231], [3.171, 0.678, 13.699], [10.1, 4.802, 16.139]]}, "run_times": ["melt and quench of 2 cells with the learned potential PET-MAD, 64 runs (164 atoms): 1,806 to 5,911 s each on 4 vCPUs (AMD EPYC, Intel Xeon).", "r²SCAN relaxation, 127 runs (164 atoms): 127 to 850 s each on 16 vCPUs (AMD EPYC, Intel Xeon).", "HSE06 single point, 4 runs (164 atoms): 457 to 719 s each on 16 vCPUs (AMD EPYC)."]}